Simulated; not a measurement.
{"formula": "Li2BaThBr8", "space_group": "P2/m", "property": "effective masses", "method": {"name": "r²SCAN+rVV10 without spin–orbit coupling or phonons, as the bare bands' conductivity masses, averaged over each edge's carriers at 300 K", "program": "The DFT code and BoltzTraP2 26.3.1"}, "notes": ["A carrier's mass is the harmonic mean over directions.", "The distance to the next band is the least at one k-point, among the states within 0.1 eV of the edge.", "A density-of-states mass gives the effective density of states at 300 K, and can lie under the conductivity mass where a band isn't parabolic.", "Values are capped at 50 mₑ. A heavier mass is only rough, and the interpolation's noise can make it far too light.", "In reality an actinide's 5f bands are much changed by spin–orbit coupling and by correlation, which are left out, so the figures for any edge that is made of them are only a rough guide.", "Coordinates of k are in the reciprocal axes of the conventional cell.", "The remaining notes are on the crystal's structure and ground state.", "The gap of a halide in r²SCAN+rVV10 is typically 25 to 35% too narrow, by our tests.", "With spin–orbit coupling a gap in r²SCAN+rVV10 is usually too narrow, so it needn't be nearer the real one than the gap without."], "caution": "Some of these results are doubtful; see the notes after them.", "structure": {"cell": {"a": 6.557, "b": 9.389, "c": 6.575, "beta": 95.42}, "sites": [["Li", "2i", 0, 0.1916, 0], ["Ba", "1g", 0.5, 0, 0.5], ["Th", "1h", 0.5, 0.5, 0.5], ["Br", "2m", 0.2174, 0, 0.8567], ["Br", "2n", 0.2496, 0.5, 0.819], ["Br", "4o", 0.2434, 0.2759, 0.3198]], "relaxed_in": "r²SCAN+rVV10", "starting_structure": "a calculated one from the Alexandria database"}, "values": {"electron_mass_mₑ": 18, "electron_masses_by_direction_mₑ": {"along b": 12, "at 6° from [101]": 15, "at 6° from [10−1]": "over 50"}, "electron_density_of_states_mass_mₑ": 11, "effective_density_of_conduction_states_at_300_K_per_cm3": 9.5e+20, "conduction_bottom_at": "zone-boundary point k = (0, 0.5, 0)", "distance_to_the_next_conduction_band_eV": 0.0, "hole_mass_mₑ": 3.5, "hole_masses_by_direction_mₑ": {"at 8° from [10−1]": 1.3, "at 8° from [101]": 14, "along b": 34}, "hole_density_of_states_mass_mₑ": 5.9, "effective_density_of_valence_states_at_300_K_per_cm3": 3.6e+20, "valence_top_at": "Γ", "distance_to_the_next_valence_band_eV": 0.01}, "ground_state": {"method": "r²SCAN+rVV10", "program": "dft", "energy_above_hull_meV_per_atom": 101, "magnetic_order": "none"}, "notes_on_the_results": {"notes": ["Electrons, whose edge lies at the zone-boundary point k = (0, 0.5, 0): 12.2 mₑ along b, 14.8 at 6° from [101] and 54 at 6° from [10−1], with a harmonic mean of 17.9. Their density-of-states mass, with all bands and valleys, is 11.3 mₑ. At the edge's own wavevector, the next band lies 0.07 eV higher. Among the states within 0.1 eV of the edge, that vertical distance falls to zero.", "HSE06 puts the conduction bottom at Γ, so the electrons' masses may differ from these."], "on_the_method": {"known_error": "We have no test on bands as narrow as its electrons' and holes', whose masses depend strongly on the functional, and whose real carriers often hop as small polarons."}}, "run_times": {"this_property": ["r²SCAN+rVV10 single point with band energies, 5 runs (12 atoms, 24 k-points): from 9 s (bands at 50 k-points) to 31 s (bands at 283 k-points) on 16 vCPUs (Intel Xeon), summing to 1.8 min.", "BoltzTraP2, band interpolation and Boltzmann transport (12 atoms, 14 bands, 559 irreducible k-points): 7 s on 4 vCPUs (Intel Xeon).", "Together these used 29 vCPU-minutes."]}}